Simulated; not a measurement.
{"formula": "Sr3Ga3Ge2SbO14", "space_group": "P321", "property": "band gap under pressure", "method": {"name": "r²SCAN, from cells of slightly less and more volume with the shape and atoms relaxed, at 0 K", "program": "dft", "known_error": "In our tests of r²SCAN on nine mostly stiff crystals without moments, the gap's dE/d ln V was on average 1.0 eV from the measured one and its dE/dP 7 meV per GPa, though a soft crystal's error per GPa can be many times that."}, "notes": ["The slopes leave out spin–orbit coupling, which can change them.", "The remaining notes are on the crystal's structure and ground state.", "The gap in r²SCAN is typically 20 to 30% too narrow, by our tests."], "structure": {"cell": {"a": 8.38, "c": 5.13}, "sites": [["Sr", "3e", 0.4284, 0, 0], ["Ga", "3f", 0.7548, 0, 0.5], ["Ge", "2d", "1/3", "2/3", 0.4715], ["Sb", "1a", 0, 0, 0], ["O", "2d", "1/3", "2/3", 0.8059], ["O", "6g", 0.0897, 0.2187, 0.769], ["O", "6g", 0.16, 0.6974, 0.3239]], "relaxed_in": "r²SCAN", "starting_structure": "a calculated one from the Materials Cloud three-dimensional crystals database, as copied in the data set Massive Atomic Diversity"}, "values": {"gap_slope_with_pressure_meV_per_GPa": 54.9, "gap_slope_with_log_volume_eV": -5.81, "least_direct_gap_slope_with_log_volume_eV": -5.34, "hydrostatic_bulk_modulus_GPa": 106}, "ground_state": {"method": "r²SCAN", "program": "dft", "energy_above_hull_meV_per_atom": 0, "band_gap_eV": 3.92, "band_gap_with_spin_orbit_eV": 3.91, "magnetic_order": "none"}, "notes_on_the_results": {"notes": ["With 2% less and more volume (steps of 0.02 in ln V), and the shape and atoms relaxed, the pressure changes by +2.21 and −2.03 GPa, which is a bulk modulus of 106 GPa. Each 1% of volume changes a by 0.39% and c by 0.22%.", "The r²SCAN gap changes by +116 meV when squeezed and by −117 meV when stretched, so dE/d ln V is −5.81 eV and dE/dP is 54.9 meV per GPa.", "The least direct gap changes by +105 meV when squeezed and by −108 meV when stretched, so its dE/d ln V is −5.34 eV and its dE/dP is 50.4 meV per GPa."]}, "run_times": {"this_property": ["r²SCAN relaxation in a fixed cell, 5 runs (23 atoms, 180 k-points): from 17 s (1 step) to 39 s (5 steps) on 16 vCPUs (AMD EPYC), summing to 2.3 min.", "r²SCAN single point with band energies, 3 runs (23 atoms, 36 k-points, bands at 15 k-points): 28 to 46 s each on 4 vCPUs, summing to 2.0 min.", "Together these used 45 vCPU-minutes."]}}